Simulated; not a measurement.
{"formula": "EuGe(BO3)2", "space_group": "R-3", "property": "relaxed structure and formation energy", "method": {"name": "r²SCAN", "program": "dft", "known_error": "On oxides and halides in our tests, it missed measured formation enthalpies by 0.07 eV per atom and volumes by 1% on average. Its competing phases and elements may have used any of our builds. Put on one zero, their energies agreed within 0.13 meV per atom in nine of ten, but about one magnetic run in fifty ended in another state."}, "notes": ["A learned potential took the relaxation's first steps, and DFT finished it. No distortion of lower symmetry was looked for, except any that an order of spins or orbitals brings, so the crystal may be unstable against one.", "The hull is built from a list of measured and predicted phases of these elements, in the same method. Most of those were relaxed by a learned potential and then loosely by DFT, which in a few left the potential's cell as it was.", "Our list of phases has no other structure of this formula, so none was compared.", "r²SCAN can make the volume of a compound of divalent Eu 5% too small.", "Its gap is called direct or indirect in the zone of the magnetic cell, which is twice as large as the crystal's primitive cell and folds its bands. r²SCAN puts europium's filled 4f states too high, so the real gap may be much wider than r²SCAN's.", "r²SCAN can choose the wrong magnetic order, or give one to a crystal that really has none."], "caution": "Some of these results are doubtful; see the notes after them.", "values": {"formation_energy_eV_per_atom": -2.554, "energy_above_hull_meV_per_atom": 46, "cohesive_energy_eV_per_atom": 6.1, "band_gap_eV": 0.4, "gap_is_direct": true, "least_direct_gap_eV": 0.4, "density_g_per_cm3": 5.26, "volume_Å3_per_atom": 10.81, "magnetic_order": "antiferromagnetic", "kind_of_order_is_decided_in_this_method": true, "net_moment_μB_per_formula_unit": 0.0, "dimensions_of_bonding": 3, "is_polar": false, "nearest_neighbours_Å": {"B–O": 1.38, "Ge–O": 1.89, "Eu–O": 2.53}, "neighbours": {"Eu": "6 O at 2.53 Å [EuO₆ octahedron, angles 83 to 97°; 6 more O at 3.27 Å]", "Ge": "6 O at 1.89 Å [GeO₆ octahedron]", "B": "3 O at 1.38 Å", "O": "1 B at 1.38 Å, 1 Ge at 1.89 Å (B–O–Ge 128°) and 1 Eu at 2.53 Å"}, "shortest_distances_of_other_pairs_Å": {"Eu–Ge": 3.88}, "lowest_mixture_of_other_formulas": [{"formula": "Eu3B8O16", "space_group": "P-1", "share_of_atoms": 0.6, "formation_energy_eV_per_atom": -2.88, "structure_is_by_analogy": true}, {"formula": "GeO2", "space_group": "P4_2/mnm", "share_of_atoms": 0.254, "formation_energy_eV_per_atom": -1.818, "structure_is_from": "the Materials Project"}, {"formula": "Eu12O3(BO3)8", "space_group": "P-62m", "share_of_atoms": 0.131, "formation_energy_eV_per_atom": -3.142, "structure_is_by_analogy": true}, {"formula": "Ge", "share_of_atoms": 0.015}], "energy_above_that_mixture_meV_per_atom": 46}, "structure": {"cell": {"a": 4.782, "c": 16.37}, "sites": [["Eu", "3a", 0, 0, 0], ["Ge", "3b", 0, 0, 0.5], ["B", "6c", 0, 0, 0.2298], ["O", "18f", 0.0199, 0.4158, 0.9012]], "relaxed_in": "r²SCAN", "before_relaxation": {"source": "a calculated one from the Open Quantum Materials Database", "space_group": "R-3", "cell": {"a": 4.754, "c": 15.816}, "sites": [["Eu", "3a", 0, 0, 0], ["Ge", "3b", 0, 0, 0.5], ["B", "6c", 0, 0, 0.2323], ["O", "18f", 0.0207, 0.4077, 0.9039]]}}, "notes_on_the_results": {"notes": ["Through its 6 O, Eu shares corners with 6 Ge and 6 B. Through its 6 O, Ge shares corners with 6 Eu and 6 B. Through its 3 O, B shares corners with 3 Eu and 3 Ge.", "The formation energy is relative to distorted bcc Eu (antiferromagnetic in r²SCAN), diamond Ge, α-rhombohedral B and O₂ molecules.", "Going by its formulas, the lowest mixture of competing phases holds more trivalent Eu than the crystal does. r²SCAN binds that ion too weakly, and so puts the crystal too low against that mixture."]}, "run_times": {"relaxation_and_ground_state": ["The learned potential PET-OMat, first guess at the structure, which DFT may not use (10 atoms): 8 s on 4 vCPUs (AMD EPYC).", "r²SCAN single point, 3 runs (spin-polarised): from 9 s (10 atoms, 98 k-points) to 12 s (20 atoms, 64 k-points, light settings) on 4 vCPUs (Intel Xeon), summing to 31 s.", "r²SCAN single point, 5 runs (spin-polarised): from 10 s (20 atoms, 64 k-points, light settings) to 41 s (20 atoms, 216 k-points) on 16 vCPUs (Intel Xeon), summing to 83 s.", "r²SCAN relaxation (10 atoms, 196 k-points, spin-polarised, 6 steps): 11 s on 16 vCPUs (Intel Xeon).", "r²SCAN single point with band energies, 2 runs (20 atoms, 216 k-points, spin-polarised): 31 s (bands at 292 k-points) and 68 s (bands at 38 k-points) on 16 vCPUs.", "Together these used 54 vCPU-minutes."]}}